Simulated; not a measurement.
{"formula": "MnB2", "space_group": "Pmmn", "property": "orbital make-up of the electronic states", "method": {"name": "r²SCAN, with Löwdin's projections of the states", "program": "our DFT code", "known_error": "In our tests on 61 crystals, our DFT code and VASP agreed within 0.05 eV on a centre and 1 point on a share nine times in ten, but another choice of orbitals often changes a share by 10 to 60% of itself, and typically moves a centre by 0.1 eV, or by 0.3 for an early metal's d and 0.7 for a metal's p."}, "notes": ["Our DFT code projects the states on free atoms' orbitals, made orthogonal by Löwdin's method, and our own script averages over energy, so counts and shares are approximate.", "A shell's centre is the mean energy of the middle 80% of its filled states, over all its element's atoms, and its marks are the means around their 10% and 90% points. Its count includes its share of the bonds, so a formally empty shell has one too.", "Energies are from the Fermi level, and states are counted down to −12 eV, or −17 for B 2p. A shell may have gaps between its marks, so its centre is a mean and needn't be a level. Weight in a distant band can pull a mark far out, and the centre too.", "Densities of states are of both spins, and are converged to about 5%, except beside narrow peaks and in dips. Those at the Fermi level are averaged over about 0.1 eV, so beside a steep edge they take in its tail.", "The rest of the states lies in shells that aren't named, such as most elements' outer s, or in no orbital, as between the atoms. Most metals' empty p shells aren't projected on, so their neighbours' counts and shares take in part of that weight.", "The remaining notes are on the crystal's structure and ground state.", "A non-collinear magnetic order, of which none was calculated, may be lower.", "r²SCAN can give a metal moments that are too large, or that the real one lacks, and can choose the wrong order."], "caution": "The crystal's structure or ground state is in some doubt; see the notes after the results.", "structure": {"origin_choice": 2, "cell": {"a": 2.833, "b": 4.321, "c": 3.828}, "sites": [["Mn", "2a", 0.25, 0.25, 0.1323], ["B", "4e", 0.25, 0.046, 0.6327]], "relaxed_in": "r²SCAN", "starting_structure": "a calculated one from the Alexandria database"}, "values": {"filled_shells": {"Mn 3d": {"electrons_per_atom": 5.8, "centre_eV": -2.59, "lower_mark_eV": -5.5, "upper_mark_eV": -0.7}, "B 2p": {"electrons_per_atom": 2.5, "centre_eV": -4.91, "lower_mark_eV": -10.3, "upper_mark_eV": -2.0}}, "states_at_the_fermi_level_per_eV_per_atom": 0.21, "mean_states_per_eV_per_atom_in_ranges_from_the_fermi_level": {"−1.5 to 0 eV": 0.39, "−0.3 to 0 eV": 0.27, "0 to 0.3 eV": 0.17, "0 to 1.5 eV": 0.34}, "shares_at_the_fermi_level_percent": {"Mn 3d": 85, "B 2p": 13, "the rest": 2}, "states_at_the_fermi_level_per_eV_per_atom_of_its_element": {"Mn 3d": 0.53, "B 2p": 0.042}}, "ground_state": {"method": "r²SCAN", "program": "our DFT code", "energy_above_hull_meV_per_atom": 93, "magnetic_order": "antiferromagnetic"}, "notes_on_the_results": {"notes": ["Within 1.5 eV of the Fermi level the density of states, per eV and atom and averaged over about 0.1 eV, is highest (0.64) at the upper end of that range. Within 1.5 eV of the Fermi level it is lowest (0.16) at +0.10 eV.", "The remaining notes are on the crystal's structure and ground state.", "Another structure of this formula, a measured one (COD 9015638) in space group P6/mmm, lies 89 meV per atom below the crystal."]}, "run_times": {"this_property": ["Our DFT code, r²SCAN single point with density of states (12 atoms, 648 k-points, 3,840-point k-mesh for the density of states, spin-polarised): 35 s on 16 vCPUs (AMD EPYC)."]}}